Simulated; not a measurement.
{"formula": "Hf2MnPt9", "space_group": "P4/mmm", "property": "altermagnetism and spin splitting", "method": {"name": "r²SCAN", "program": "dft", "known_error": "Its classing of a given order agreed with a second analysis for all 137 antiferromagnets in our tests, so it is as sure as the calculated order and structure."}, "notes": ["These values belong to the calculated collinear order, which may well not be the real one, and another order would have others.", "The values leave out spin–orbit coupling.", "The remaining notes are on the crystal's structure and ground state.", "r²SCAN can give a metal moments that are too large, or that the real one lacks, and can choose the wrong order."], "caution": "The crystal's structure or ground state is in some doubt; see the notes after the results.", "values": {"is_altermagnet": false, "largest_spin_moment_within_a_sphere_μB": 4.22}, "structure": {"cell": {"a": 3.984, "c": 11.896}, "sites": [["Hf", "2g", 0, 0, 0.3277], ["Mn", "1a", 0, 0, 0], ["Pt", "1c", 0.5, 0.5, 0], ["Pt", "2e", 0, 0.5, 0.5], ["Pt", "2h", 0.5, 0.5, 0.3323], ["Pt", "4i", 0, 0.5, 0.1643]], "relaxed_in": "r²SCAN", "starting_structure": "a calculated one from the Alexandria database"}, "ground_state": {"method": "r²SCAN", "program": "dft", "energy_above_hull_meV_per_atom": 0, "magnetic_order": "antiferromagnetic", "kind_of_order_is_decided_in_this_method": false}, "notes_on_the_results": {"notes": ["In the calculated order, spins are parallel out to 11.27 Å, and opposed in all of the Mn–Mn pairs at 11.90 Å and in none at 11.95 Å. The real crystal's pattern can be another.", "It isn't an altermagnet, since a translation takes one spin's atoms to the other's, which makes the two spins' bands the same at every k-point. None of the orders that were searched is one.", "The remaining notes are on the crystal's structure and ground state.", "The magnetic order is undecided, since the lowest states are too close to rank with confidence."]}}